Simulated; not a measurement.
{"material": "amorphous SiO₂/largely crystalline HfO₂ with an oxide layer of 50% Eu and 50% Nb", "family": "dipole layers between amorphous silica and largely crystalline hafnia", "design": {"dopant": "Eu", "codopant": "Nb", "share": 50}, "added_cations_1e14_per_cm2": {"Eu": 3.63, "Nb": 3.63}, "method": "Learned potentials made this structure. NEP89 quenched the two films, and PET-MAD relaxed them, and then, with every mass set to 25 u, melted the middle of the stack at 5000 K, held it at 3200 K for 4.5 ps, cooled it to 1400 K in 9 ps and then to 100 K, and relaxed it. r²SCAN in VASP at 420 eV (PAW, Γ point, dipole correction) then relaxed it for up to 12 steps, towards 0.12 eV/Å. Atoms tagged 0 stayed where the potentials put them, and those tagged 2 moved as one body. A threshold shift is the vacuum step of a blank, which is the same stack with a layer of HfO₂, less this stack's. The learned potential is poor for open 4f shells, so it melted Y in place of Eu, and only the DFT relaxation tells the two apart. There Eu is trivalent, with its 4f electrons held in the core, so their levels are left out of the gap. Our DFT code has no PAW file of Eu, Gd or Yb with 4f in the core, so VASP calculated these cells. The undoped ones are our DFT code's.", "check_against_measurements": "This method missed its check: for six elements, differences between mean shifts were 0.32 V off, where 0.25 was allowed and predicting no change gives 0.44. That supports a large change's direction, and not its size. The other quantities are unchecked. No measured shift was compared for Eu. No measured shift was compared for Nb.", "limits": "There is no silicon channel, gate metal or fixed charge, and the layer was put at the interface by hand. The potentials have no explicit long-range electrostatics. PET-MAD's energies favour large dipoles more than r²SCAN's do, so it probably exaggerates differences between layers. The slab's free faces can set its gap. The melt's height is fixed by an assumed volume for each oxide, which the added thickness mostly repeats.", "note": "This is one small glass. Its step scatters from glass to glass by 0.6 to 1.2 V, depending on the layer, so only the mean of many is a prediction. A state's shares are of its weight inside VASP's PAW spheres, and another division would give other shares.", "zero_of_the_shifts": "The blank only adds HfO₂ to HfO₂, which should shift nothing, yet its vacuum step lies 0.26 ± 0.05 V from that of the stack with no layer, for an unknown cause. So the zero of these shifts is unsure by about that much, and those from the blank were mostly more negative than the measured ones. This layer's mean shift is negative from the blank and positive from the stack with no layer, so the calculation doesn't show which way it moves a threshold.", "threshold_shift_of_all_cells_V": {"mean": -0.213, "standard_error": 0.067, "cells": 127, "mean_from_the_stack_with_no_layer": 0.052}, "r2SCAN": {"vacuum_step_hafnia_less_silica_eV": -0.561, "slab_gap_eV": 3.153, "highest_filled_state_shares": {"Si": 0.0, "O": 0.86, "Hf": 0.06, "Nb": 0.0, "Eu": 0.08}, "lowest_empty_state_shares": {"Si": 0.0, "O": 0.16, "Hf": 0.01, "Nb": 0.78, "Eu": 0.05}, "threshold_shift_V": -1.372, "largest_force_left_eV_per_angstrom": 0.261, "dopants": {"Eu": {"effective_coordination_number": 5.86, "oxygen_bond_angstrom": 2.325, "share_of_its_oxygens_on_Si": 0.1, "share_of_its_oxygens_on_Hf": 0.6}, "Nb": {"effective_coordination_number": 4.58, "oxygen_bond_angstrom": 1.942, "share_of_its_oxygens_on_Si": 0.11, "share_of_its_oxygens_on_Hf": 0.5}}, "Si_O_Si_bridges": 47, "oxygens_on_one_Si": 2, "O_O_bonds": 0}, "structure_from_the_learned_potentials": {"cell_angstrom": [10.5, 10.5, 30.0], "elements": "Si O O O O Si Si O O O Si O Si O O Si Si O Si Si O O O O O O O Si O O Si O O O O O O O Si O Si Si O O Si O Si O O O O Si O O O O Si O O O Si O O Si O O Si O O Si Si Si O Hf Hf O O O O O O O O Hf O Hf O O O O O Hf O Hf O Hf O O O O O Hf Hf O O Hf Hf O O O O O Hf Hf O O O O Hf Hf O O O O Hf Hf O O O O Hf Hf O O Hf Hf O Hf Hf O O O Hf O O Nb O Eu O O O O O O O Nb O O Eu O Eu Eu O Nb O O O Nb", "tags": "000001011011011100101010101100101100001101100101011011011110000110100100221222121111112221212121122121112212111222111122122112111222222112212211111111111111111111111111", "positions_angstrom": [[2.89, 8.423, 5.999], [7.888, 6.806, 6.348], [8.286, 2.009, 7.326], [9.665, 8.575, 5.851], [4.387, 8.602, 5.424], [8.61, 1.222, 13.56], [6.776, 9.222, 8.881], [4.218, 3.439, 9.973], [0.164, 4.597, 12.735], [8.072, 8.752, 8.017], [10.477, 9.76, 12.412], [0.193, 5.893, 10.477], [1.938, 3.24, 7.066], [7.294, 10.494, 9.73], [8.625, 6.524, 13.403], [9.113, 5.679, 10.141], [1.843, 8.073, 8.54], [3.144, 2.26, 6.587], [8.191, 7.518, 12.254], [1.388, 6.0, 6.541], [6.212, 2.105, 10.75], [4.971, 0.527, 5.834], [1.459, 9.052, 12.64], [1.742, 9.541, 5.642], [8.639, 4.373, 11.014], [8.966, 5.626, 8.536], [8.257, 6.909, 10.751], [9.564, 3.571, 12.099], [0.643, 9.047, 7.999], [0.4, 2.81, 6.762], [0.486, 1.334, 10.296], [2.182, 4.626, 6.304], [3.998, 8.163, 11.911], [8.86, 2.826, 13.345], [7.006, 9.18, 5.589], [5.868, 2.868, 6.278], [1.496, 6.551, 8.073], [10.315, 5.756, 6.244], [2.38, 8.054, 11.708], [5.998, 8.271, 9.984], [8.16, 8.385, 6.423], [6.746, 0.646, 11.111], [7.895, 0.717, 12.201], [10.125, 0.452, 6.372], [8.85, 5.644, 6.912], [2.093, 1.674, 10.359], [0.329, 9.528, 6.461], [2.091, 8.23, 10.121], [4.987, 1.571, 8.338], [10.295, 2.462, 11.199], [1.985, 6.584, 12.251], [9.874, 1.693, 7.343], [0.176, 10.415, 10.955], [5.535, 10.225, 11.677], [2.157, 7.042, 5.564], [6.587, 7.945, 12.539], [5.492, 8.62, 11.49], [2.183, 4.239, 11.177], [9.239, 8.741, 12.298], [5.635, 9.435, 7.754], [4.702, 1.822, 6.745], [6.578, 3.609, 8.64], [3.113, 8.473, 7.616], [1.143, 5.346, 11.677], [0.344, 7.242, 14.845], [1.97, 3.516, 8.651], [2.638, 3.19, 10.066], [10.328, 1.296, 8.828], [8.047, 4.34, 6.448], [5.512, 2.679, 9.424], [7.188, 3.207, 7.17], [5.518, 9.542, 6.141], [3.479, 2.104, 22.748], [10.479, 0.633, 24.141], [1.7, 7.398, 19.234], [6.975, 2.103, 22.753], [5.224, 4.591, 24.518], [5.23, 7.032, 24.569], [5.049, 6.783, 17.132], [5.231, 9.84, 24.514], [0.073, 6.214, 18.947], [1.516, 4.216, 16.511], [8.81, 8.62, 20.814], [3.732, 10.071, 20.332], [10.5, 0.864, 19.003], [0.046, 4.802, 20.469], [10.476, 4.631, 22.561], [10.473, 7.355, 22.756], [10.484, 9.882, 22.557], [8.66, 0.692, 20.807], [1.732, 9.838, 24.512], [5.316, 7.257, 19.053], [3.476, 4.632, 22.563], [3.39, 4.762, 20.511], [10.477, 2.106, 22.755], [6.977, 4.708, 20.447], [3.77, 8.757, 18.766], [3.477, 7.352, 22.759], [8.725, 4.591, 24.517], [7.159, 5.826, 18.637], [6.981, 7.351, 22.75], [0.134, 10.329, 17.233], [8.742, 7.227, 19.042], [1.675, 6.137, 20.827], [1.731, 1.779, 24.565], [3.48, 0.633, 24.14], [4.886, 2.37, 18.811], [8.723, 7.035, 24.576], [7.627, 0.414, 18.559], [3.346, 6.278, 15.034], [8.787, 3.409, 20.896], [3.483, 9.877, 22.558], [6.977, 5.885, 24.145], [8.725, 3.221, 23.043], [5.1, 3.428, 20.854], [5.244, 8.726, 20.88], [1.769, 9.063, 20.706], [7.16, 5.998, 15.43], [6.976, 0.635, 24.144], [8.727, 8.471, 23.041], [5.439, 0.741, 20.239], [1.725, 4.587, 24.517], [8.731, 9.844, 24.509], [6.924, 3.17, 19.061], [8.721, 2.089, 19.255], [1.726, 8.468, 23.041], [0.584, 1.608, 16.359], [10.25, 3.55, 18.75], [3.348, 3.638, 18.862], [5.225, 1.784, 24.571], [5.226, 3.223, 23.043], [5.23, 8.469, 23.042], [1.721, 7.03, 24.571], [6.978, 9.881, 22.56], [10.472, 5.883, 24.146], [7.016, 9.971, 20.356], [10.465, 8.774, 18.779], [1.728, 3.221, 23.041], [3.474, 5.883, 24.148], [5.151, 3.695, 17.081], [8.725, 1.784, 24.57], [6.978, 4.629, 22.562], [10.305, 9.976, 20.466], [3.396, 6.227, 19.063], [8.923, 9.9, 16.44], [9.093, 6.35, 15.327], [8.535, 2.407, 17.143], [3.927, 10.082, 16.944], [8.702, 5.914, 20.62], [7.003, 8.42, 18.992], [1.676, 3.579, 20.971], [1.732, 9.483, 16.51], [8.986, 7.175, 16.949], [6.15, 9.344, 16.143], [7.618, 1.064, 14.813], [7.231, 0.294, 16.582], [1.961, 6.996, 17.183], [9.376, 4.562, 15.843], [5.407, 7.396, 15.148], [5.527, 1.135, 17.18], [7.146, 4.281, 16.961], [3.462, 5.095, 17.079], [10.029, 0.359, 13.548], [2.106, 7.65, 15.477], [3.361, 0.851, 18.807], [5.35, 5.93, 20.569], [3.666, 8.81, 15.107], [0.025, 3.292, 16.866]]}, "structure_after_r2SCAN": {"cell_angstrom": [10.5, 10.5, 30.0], "elements": "Si O O O O Si Si O O O Si O Si O O Si Si O Si Si O O O O O O O Si O O Si O O O O O O O Si O Si Si O O Si O Si O O O O Si O O O O Si O O O Si O O Si O O Si O O Si Si Si O Hf Hf O O O O O O O O Hf O Hf O O O O O Hf O Hf O Hf O O O O O Hf Hf O O Hf Hf O O O O O Hf Hf O O O O Hf Hf O O O O Hf Hf O O O O Hf Hf O O Hf Hf O Hf Hf O O O Hf O O Nb O Eu O O O O O O O Nb O O Eu O Eu Eu O Nb O O O Nb", "tags": "000001011011011100101010101100101100001101100101011011011110000110100100221222121111112221212121122121112212111222111122122112111222222112212211111111111111111111111111", "positions_angstrom": [[2.89, 8.423, 5.999], [7.888, 6.806, 6.348], [8.286, 2.009, 7.326], [9.665, 8.575, 5.851], [4.387, 8.602, 5.424], [8.737, 1.082, 13.516], [6.776, 9.222, 8.881], [4.228, 3.436, 9.975], [0.083, 4.571, 12.716], [8.072, 8.752, 8.017], [10.633, 9.698, 12.355], [0.242, 5.782, 10.444], [1.938, 3.24, 7.066], [7.281, 10.51, 9.708], [8.58, 6.59, 13.665], [9.152, 5.613, 10.139], [1.843, 8.073, 8.54], [3.144, 2.26, 6.587], [8.32, 7.475, 12.37], [1.388, 6.0, 6.541], [6.208, 2.072, 10.77], [4.971, 0.527, 5.834], [1.608, 9.014, 12.585], [1.742, 9.541, 5.642], [8.656, 4.259, 10.933], [8.966, 5.626, 8.536], [8.371, 6.81, 10.883], [9.55, 3.464, 12.043], [0.643, 9.047, 7.999], [0.4, 2.81, 6.762], [0.536, 1.262, 10.267], [2.182, 4.626, 6.304], [4.089, 8.045, 11.827], [8.84, 2.705, 13.273], [7.006, 9.18, 5.589], [5.868, 2.868, 6.278], [1.496, 6.551, 8.073], [10.315, 5.756, 6.244], [2.481, 7.983, 11.669], [6.087, 8.229, 9.985], [8.16, 8.385, 6.423], [6.758, 0.609, 11.123], [7.928, 0.599, 12.194], [10.125, 0.452, 6.372], [8.85, 5.644, 6.912], [2.142, 1.606, 10.288], [0.329, 9.528, 6.461], [2.125, 8.19, 10.104], [4.987, 1.571, 8.338], [10.372, 2.386, 11.197], [2.064, 6.502, 12.183], [9.874, 1.693, 7.343], [0.254, 10.315, 10.868], [5.563, 10.162, 11.679], [2.157, 7.042, 5.564], [6.707, 7.905, 12.524], [5.582, 8.548, 11.507], [2.155, 4.109, 11.226], [9.42, 8.647, 12.333], [5.635, 9.435, 7.754], [4.702, 1.822, 6.745], [6.578, 3.609, 8.64], [3.113, 8.473, 7.616], [1.16, 5.274, 11.679], [0.987, 6.346, 14.685], [1.97, 3.516, 8.651], [2.651, 3.143, 10.055], [10.328, 1.296, 8.828], [8.047, 4.34, 6.448], [5.526, 2.667, 9.437], [7.188, 3.207, 7.17], [5.518, 9.542, 6.141], [4.254, 1.077, 22.58], [11.254, -0.394, 23.973], [2.426, 6.401, 19.056], [7.75, 1.076, 22.584], [5.999, 3.564, 24.35], [6.005, 6.005, 24.4], [5.866, 5.875, 16.944], [6.006, 8.813, 24.346], [0.802, 5.225, 18.788], [2.362, 3.189, 16.24], [9.58, 7.599, 20.665], [4.516, 9.06, 20.193], [11.279, -0.146, 18.866], [0.822, 3.79, 20.321], [11.251, 3.604, 22.392], [11.248, 6.328, 22.587], [11.259, 8.855, 22.388], [9.437, -0.333, 20.662], [2.507, 8.81, 24.344], [6.076, 6.27, 18.888], [4.251, 3.605, 22.394], [4.151, 3.812, 20.36], [11.252, 1.079, 22.586], [7.763, 3.688, 20.279], [4.59, 7.815, 18.594], [4.252, 6.325, 22.59], [9.5, 3.564, 24.348], [7.967, 4.788, 18.483], [7.756, 6.323, 22.581], [0.809, 9.368, 17.063], [9.483, 6.207, 18.943], [2.428, 5.129, 20.634], [2.506, 0.752, 24.396], [4.255, -0.394, 23.971], [5.624, 1.397, 18.768], [9.498, 6.008, 24.407], [8.494, -0.65, 18.404], [4.056, 5.332, 14.807], [9.591, 2.396, 20.746], [4.258, 8.85, 22.389], [7.752, 4.858, 23.977], [9.5, 2.194, 22.875], [5.865, 2.413, 20.701], [6.017, 7.697, 20.729], [2.533, 8.027, 20.516], [7.852, 4.803, 15.199], [7.751, -0.392, 23.975], [9.502, 7.444, 22.872], [6.235, -0.3, 20.094], [2.5, 3.56, 24.348], [9.506, 8.817, 24.34], [7.729, 2.109, 18.957], [9.54, 1.071, 19.141], [2.502, 7.441, 22.872], [1.4, 0.614, 16.232], [11.049, 2.563, 18.609], [4.091, 2.694, 18.751], [6.0, 0.757, 24.402], [6.001, 2.196, 22.875], [6.005, 7.442, 22.873], [2.496, 6.002, 24.402], [7.753, 8.854, 22.392], [11.247, 4.856, 23.978], [7.794, 8.948, 20.214], [11.168, 7.786, 18.595], [2.503, 2.194, 22.872], [4.249, 4.856, 23.98], [5.887, 2.644, 17.02], [9.5, 0.756, 24.402], [7.753, 3.601, 22.393], [11.072, 8.957, 20.302], [4.163, 5.303, 18.922], [9.681, 9.091, 16.021], [9.682, 5.509, 15.168], [9.379, 1.336, 17.039], [4.648, 9.162, 16.782], [9.466, 4.897, 20.496], [7.768, 7.405, 18.855], [2.444, 2.577, 20.824], [2.412, 8.512, 16.402], [9.591, 6.292, 16.788], [6.889, 8.515, 15.878], [7.962, 0.758, 14.873], [7.992, -0.555, 16.457], [2.698, 6.017, 17.03], [10.201, 3.702, 15.747], [6.248, 6.513, 14.903], [6.306, 0.167, 17.202], [7.929, 3.155, 16.764], [4.268, 4.126, 16.899], [10.213, 0.369, 13.404], [2.81, 6.689, 15.3], [4.103, -0.092, 18.773], [6.13, 4.895, 20.361], [4.344, 7.882, 14.898], [0.838, 2.343, 16.702]]}, "run_times": ["melt and quench of 2 cells with the learned potential PET-MAD, 64 runs (168 atoms): 2,501 to 6,194 s each on 4 vCPUs (AMD EPYC, Intel Xeon).", "r²SCAN relaxation in VASP, 128 runs (168 atoms): 1,434 to 18,487 s each on 16 vCPUs (AMD EPYC, Intel Xeon).", "HSE06 single point in VASP, 4 runs (168 atoms): 1,682 to 2,807 s each on 16 vCPUs (AMD EPYC, Intel Xeon)."]}